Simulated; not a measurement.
{"formula": "Cs2CuCl4", "space_group": "Pnma", "property": "relaxed structure and ground state", "method": {"name": "vdW-DF-cx", "program": "VASP 6.6.1", "in_general": "The crystal is relaxed with density functional theory in VASP, a plane-wave PAW code, using vdW-DF-cx, a nonlocal van der Waals functional, with spin. DFT starts from a learned potential's guess (PET-MAD or PET-OMat) where that lies near the starting structure, and from the starting structure too where the guess goes far. A few collinear magnetic orders are tried wherever a moment survives, and the relaxation keeps the starting symmetry unless such an order lowers it. All this is at 0 K, for perfectly ordered crystals, without zero-point energy, spin–orbit coupling or a Hubbard U. VASP gives the energies, forces and stresses, and our own optimiser moves the atoms and the cell, with the stress corrected for the finite cutoff."}, "values": {"volume_Å3_per_atom": 31.89, "density_g_per_cm3": 3.5, "formation_energy_eV_per_atom": -1.543, "band_gap_eV": 0.33, "least_direct_gap_eV": 0.33, "magnetic_order": "antiferromagnetic", "net_spin_moment_μB_per_formula_unit": 0.0, "largest_atomic_spin_moment_μB": 0.49}, "structure": {"cell": {"a": 9.722, "b": 7.517, "c": 12.219}, "sites": [["Cs", "4c", 0.0111, 0.25, 0.1696], ["Cs", "4c", 0.1303, 0.25, 0.6055], ["Cu", "4c", 0.2299, 0.25, 0.9188], ["Cl", "4c", 0.0033, 0.25, 0.8778], ["Cl", "4c", 0.3502, 0.25, 0.0762], ["Cl", "8d", 0.2095, 0.0186, 0.3588]], "relaxed_in": "vdW-DF-cx", "starting_structure": "a measured one from the Crystallography Open Database", "before_relaxation": {"space_group": "Pnma", "cell": {"a": 9.76, "b": 7.609, "c": 12.397}, "sites": [["Cs", "4c", 0.0056, 0.25, 0.1748], ["Cs", "4c", 0.134, 0.25, 0.6032], ["Cu", "4c", 0.2305, 0.25, 0.9181], ["Cl", "4c", 0.0054, 0.25, 0.8812], ["Cl", "4c", 0.343, 0.25, 0.0751], ["Cl", "8d", 0.2063, 0.0112, 0.3556]]}}, "measured": ["Measured at an unlisted temperature: a = 9.760 Å, b = 7.609 Å and c = 12.397 Å (McGinnety, Journal of the American Chemical Society 94, 8406, 1972; COD 4124510). The relaxed volume is 3.0% smaller. In the measured cell, the relaxed fractional coordinates put every atom within 0.09 Å of its measured place."], "notes_on_the_results": {"notes": ["Relaxed Cs₂CuCl₄: space group Pnma, 28 atoms in the primitive cell, 31.89 Å³ per atom, 3.50 g/cm³", "Neighbours: Cs1 has 9 Cl at 3.43 to 3.81 Å and 1 Cu at 3.73 Å. Cs2 has 11 Cl at 3.51 to 4.01 Å and 2 Cu at 3.90 and 3.95 Å. Cu has 4 Cl (2 at 2.23, 1 at 2.25 and 1 at 2.26 Å) [CuCl₄, with angles of 98, 101, 130 and 134°]. Cl1 has 1 Cu at 2.26 Å and 5 Cs at 3.55 to 3.81 Å. Cl2 has 1 Cu at 2.25 Å and 5 Cs at 3.48 to 3.78 Å. Cl3 has 1 Cu at 2.23 Å and 5 Cs at 3.43 to 4.01 Å.", "DFT ends in this structure both from the starting structure and from a learned potential's guess.", "Formation energy: −1.543 eV per atom, from bcc Cs (space group Im-3m), fcc Cu (space group Fm-3m) and Cl₂ molecules.", "Magnetism: antiferromagnetic, with no net moment. Spins are opposed in all of the Cu–Cu pairs at 6.17 Å and in none at 6.37 Å. The spins form alternating (010) layers, 3.8 Å apart. The moments within atomic spheres, whose radii are about 0.4 of each atom's shortest bond and so grow with it, are Cu ±0.49, Cl1 ±0.08, Cl2 ±0.09, Cl3 ±0.09 μB. With these spins parallel, the net moment is 1.00 μB per formula unit, which counts the spin outside the spheres too.", "No state is clearly lower than this one, of those found from ten collinear starts. On the structure relaxed from parallel spins, rougher runs with fewer k-points give the states these energies in meV per Cu, by the share of Cu–Cu pairs that are opposed: half at 6.17 Å and all at 6.37 Å, −2.0; half at 6.17 Å and half at 6.37 Å, −1.8; half at 6.17 Å and none at 6.37 Å, −1.8; this order (all at 6.17 Å and none at 6.37 Å), −1.0; parallel, 0. With the full k-points, and relaxed only where that promised a gain, this state lies 1.0 meV per Cu below parallel spins. Relaxing this order promised next to no gain, so its structure is the one to which the parallel start relaxed. The list leaves out further states, from −0.9 up.", "Band gap (vdW-DF-cx): 0.33 eV, direct, at Γ. The valence bands are as high at the zone-boundary point k = (0, 0, 0.5), to within 0.01 eV. Here k is in the reciprocal axes of the conventional cell."]}, "run_times": {"this_calculation": ["The learned potential PET-MAD, first guess at the structure, which DFT may not use (28 atoms): 10 s on 4 vCPUs (AMD EPYC).", "VASP, vdW-DF-cx single point, 20 runs: from 82 s (28 atoms, 12 k-points, light settings) to 28 min (56 atoms, 18 k-points, spin-polarised) on 32 vCPUs, summing to 3.1 h.", "The learned potential PET-OMat, finite-difference Hessian to precondition DFT's relaxation, 2 runs (28 atoms): 13 to 15 s each on 4 vCPUs (AMD EPYC).", "VASP, vdW-DF-cx relaxation, 2 runs (28 atoms, spin-polarised): 11 min (8 k-points, 4 steps) and 56 min (24 k-points, 8 steps) on 32 vCPUs.", "VASP, vdW-DF-cx single point with band energies (28 atoms, 36 k-points, bands at 73 k-points, spin-polarised): 20 min on 32 vCPUs (Intel Xeon).", "Together these used 146 vCPU-hours."]}}